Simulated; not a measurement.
{"formula": "SrGeS2", "space_group": "Pm", "property": "lattice thermal conductivity", "of": {"temperature_K": 300}, "method": {"name": "the phonons' Boltzmann equation with three-phonon, four-phonon and isotope scattering, and wave-like tunnelling between branches, on forces from r²SCAN", "program": "The DFT code, phono3py 4.13 and FourPhonon 1.3, with our own scripts for the force constants", "known_error": "In our test of r²SCAN near 300 K on 44 crystals that are bonded in three dimensions, it lay typically 13% above single crystals' measured values and 50% above polycrystals', and one in ten was off by a factor of 2."}, "notes": ["The crystal is taken as perfectly ordered, and any mixing of its elements on one kind of site, as in a solid solution, would usually lower the conductivity, and greatly if their masses differ widely.", "The conductivity is a mean over directions, for the perfect lattice as it is at 0 K, whether or not that survives to this temperature.", "The force constants were fitted to the forces in 250 randomly displaced supercells, with Born charges found by perturbation theory with r²SCAN.", "The strongest bonds set the cubic forces' share, which says little of a loosely held atom.", "The carriers' medians are weighted by the heat that each mode carries, and that of the free path needn't be the product of the other two. These medians follow whichever modes still carry the heat, so more scattering can raise them.", "Branches are counted from the lowest at each wavevector.", "The phonons' mesh has 3,757 wavevectors, and a listed mode's share of the heat is that of all its equivalent wavevectors together. The modes nearest Γ also stand for the longer waves that the mesh misses, so their shares, and those of the lowest frequencies, depend on the mesh.", "Tunnelling between branches is in the conductivity, and is left out of the shares of the heat and of the medians.", "An element's sites are numbered in the order in which the structure lists them.", "Wavevectors q are in the reciprocal axes of the conventional cell."], "values": {"conductivity_W_per_m_K": 2.5, "conductivity_by_axis_W_per_m_K": {"a": 2.3, "b": 2.9, "c": 2.5}, "principal_conductivities_W_per_m_K": [2.0, 2.6, 2.9], "isotopically_pure_conductivity_W_per_m_K": 2.6, "conductivity_in_100_nm_grains_W_per_m_K": 2.0, "conductivity_by_axis_within_one_100_nm_grain_W_per_m_K": {"a": 1.8, "b": 2.4, "c": 1.8}, "frequency_below_which_heat_is_carried_in_100_nm_grains_cm-1": {"50%": 66, "90%": 158}, "percent_of_heat_by_the_lowest_three_branches_in_100_nm_grains": 74, "lattice_thermal_diffusivity_mm2_per_s": 1.5, "isochoric_heat_capacity_MJ_per_m3_K": 1.65, "heat_carriers": {"median_free_path_nm": 16, "median_speed_km_per_s": 2.5, "median_lifetime_ps": 5.8, "percent_of_heat_capacity_that_carries_half_the_heat": 1.6}, "frequency_below_which_heat_is_carried_cm-1": {"50%": 55, "90%": 143}, "percent_of_heat_by_frequency_cm-1": {"0 to 25": 20, "25 to 50": 25, "50 to 75": 23, "75 to 100": 13, "100 to 125": 7, "125 to 150": 4, "150 to 175": 2, "175 to 200": 2, "200 to 225": 2, "over 225": 3}, "percent_of_heat_by_branch": {"1": 25, "2": 26, "3": 29, "4": 4, "5": 4, "6": 4, "7 to 12": 8}, "modes_that_carry_the_most_heat": [{"branch": 3, "at": "q = (1/17, 0, 0)", "equivalent_wavevectors": 2, "frequency_cm-1": 21, "speed_km_per_s": 4.2, "lifetime_ps": 69, "percent_of_heat": 2.2}, {"branch": 3, "at": "q = (0, 0, 1/13)", "equivalent_wavevectors": 2, "frequency_cm-1": 23, "speed_km_per_s": 5.0, "lifetime_ps": 52, "percent_of_heat": 2.2}, {"branch": 3, "at": "q = (0, 1/17, 1/13)", "equivalent_wavevectors": 4, "frequency_cm-1": 32, "speed_km_per_s": 4.6, "lifetime_ps": 22, "percent_of_heat": 1.5}, {"branch": 2, "at": "q = (0, 0, 1/13)", "equivalent_wavevectors": 2, "frequency_cm-1": 13, "speed_km_per_s": 2.9, "lifetime_ps": 100, "percent_of_heat": 1.4}, {"branch": 1, "at": "q = (0, 1/17, 0)", "equivalent_wavevectors": 2, "frequency_cm-1": 14, "speed_km_per_s": 3.1, "lifetime_ps": 67, "percent_of_heat": 1.2}, {"branch": 1, "at": "q = (1/17, 0, −1/13)", "equivalent_wavevectors": 2, "frequency_cm-1": 16, "speed_km_per_s": 2.9, "lifetime_ps": 81, "percent_of_heat": 1.2}, {"branch": 3, "at": "q = (0, 1/17, 0)", "equivalent_wavevectors": 2, "frequency_cm-1": 21, "speed_km_per_s": 4.2, "lifetime_ps": 38, "percent_of_heat": 1.2}, {"branch": 3, "at": "q = (1/17, 0, −1/13)", "equivalent_wavevectors": 2, "frequency_cm-1": 27, "speed_km_per_s": 4.6, "lifetime_ps": 31, "percent_of_heat": 1.2}], "heat_capacity_weighted_anharmonic_linewidth_percent_of_frequency": 3.5, "cubic_forces_at_classical_thermal_displacements_percent_of_harmonic": 20, "four_phonon_percent_of_heat_carrying_phonons_scattering": 7, "tunnelling_percent_of_conductivity": 5}, "structure": {"cell": {"a": 4.174, "b": 4.06, "c": 5.79, "beta": 106.62}, "sites": [["Sr", "1a", 0, 0, 0], ["Ge", "1b", 0.369, 0.5, 0.4667], ["S", "1a", 0.7091, 0, 0.4406], ["S", "1b", 0.4555, 0.5, 0.873]], "relaxed_in": "r²SCAN", "starting_structure": "a calculated one from the Alexandria database"}, "ground_state": {"method": "r²SCAN", "program": "dft", "energy_above_hull_meV_per_atom": 68, "magnetic_order": "none"}, "notes_on_the_results": {"notes": ["The direction of the lowest principal value lies 26° from the normal to b and c.", "The conductivity would be 8% higher without four-phonon scattering, and 1% lower in the relaxation-time approximation.", "Our own correction for the longest sound waves, which phono3py's mesh samples poorly, gives 9% of the conductivity.", "The grains' walls are taken to scatter every phonon. The conductivity in grains includes 0.12 W/(m K) of tunnelling, which was calculated again with the walls' scattering added to the modes' widths. The values by axis within one grain include tunnelling.", "Tunnelling isn't calculated again for the mean values without four-phonon scattering and with one isotope of each element, but is held at 0.12 W/(m K).", "By the fitted force constants, the lowest optical mode at Γ is 93 cm⁻¹, moving the atoms mostly along a, with 40% of its kinetic energy on Ge, 39% on Sr and 21% on S (14% on S1); and the lowest mode of the waves that double the cell, at q = (0, 0, 1/2), is 56 cm⁻¹, moving the atoms mostly along a, with 45% of its kinetic energy on Sr, 28% on Ge and 26% on S (17% on S2). A mode can be low because its atoms are heavy, so these shares needn't show which atom is held most loosely.", "A separate calculation of its harmonic spectrum, by frozen waves, found no imaginary mode at its own wavevectors.", "The remaining notes are on the crystal's structure and ground state.", "At its size, the gap in r²SCAN is typically 20 to 40% too narrow, by our tests, and can be under half the real one."]}, "run_times": {"this_property": ["Drawing of randomly displaced supercells: 2 s on 4 vCPUs (AMD EPYC).", "r²SCAN single point, 230 runs: from 7 s (16 atoms, 16 k-points) to 25 s (28 atoms, 12 k-points) on 4 vCPUs (AMD EPYC), summing to 55 min.", "r²SCAN single point, 24 runs: from 7 s (32 atoms, 12 k-points) to 17 s (32 atoms, 3×3×3 k-mesh) on 16 vCPUs (AMD EPYC), summing to 4.0 min.", "r²SCAN DFPT permittivity and Born charges with their ground state (4 atoms, 240 k-points, 968-point k-mesh for the density and further k-points of its own for the field's response): 73 s on 16 vCPUs (AMD EPYC).", "phono3py and FourPhonon, phonon Boltzmann transport with three-phonon scattering and randomly sampled four-phonon processes, after a fit of force constants to given forces (4 atoms, 3,757 three-phonon q-points): 7.1 min on 16 vCPUs (AMD EPYC).", "Together these used 7.0 vCPU-hours."]}}